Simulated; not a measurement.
{"formula": "C26H20O4", "space_group": "P-1", "property": "band gap under pressure", "method": {"name": "r²SCAN+rVV10, from cells of slightly less and more volume with the shape and atoms relaxed, at 0 K", "program": "dft", "known_error": "In our tests of r²SCAN on nine mostly stiff crystals without moments, the gap's dE/d ln V was on average 1.0 eV from the measured one and its dE/dP 7 meV per GPa, though a soft crystal's error per GPa can be many times that."}, "notes": ["Its molecules, chains or layers are only weakly bound to one another, so the modulus, and any slope per GPa, is rough.", "The remaining notes are on the crystal's structure and ground state.", "In a crystal of molecules, the gap in r²SCAN+rVV10 was typically 35 to 45% narrower than by G₀W₀ in our tests."], "values": {"gap_slope_with_pressure_meV_per_GPa": -151, "gap_slope_with_log_volume_eV": 1.75, "least_direct_gap_slope_with_log_volume_eV": 1.68, "hydrostatic_bulk_modulus_GPa": 11.6}, "structure": {"cell": {"a": 6.024, "b": 8.175, "c": 9.657, "alpha": 85.99, "beta": 88.34, "gamma": 80.67}, "sites": [["C", "2i", 0.0473, 0.2275, 0.029], ["C", "2i", 0.0643, 0.695, 0.2078], ["C", "2i", 0.0625, 0.4334, 0.5311], ["C", "2i", 0.1044, 0.7692, 0.0772], ["C", "2i", 0.1304, 0.3744, 0.7703], ["C", "2i", 0.2386, 0.3014, 1.0058], ["C", "2i", 0.2616, 0.21, 0.414], ["C", "2i", 0.2629, 0.0494, 0.3753], ["C", "2i", 0.2811, 0.3756, 0.8762], ["C", "2i", 0.3707, 0.9459, 0.7319], ["C", "2i", 0.3749, 0.7857, 0.6915], ["C", "2i", 0.441, 0.2939, 0.3817], ["C", "2i", 0.4479, 0.9724, 0.3025], ["H", "2i", 0.0189, 0.1666, 0.1295], ["H", "2i", 0.121, -0.0134, 0.4029], ["H", "2i", 0.1802, 0.6935, 0.2919], ["H", "2i", 0.2537, 0.8267, 0.0592], ["H", "2i", 0.2276, 1.0081, 0.7889], ["H", "2i", 0.2347, 0.7204, 0.7155], ["H", "2i", 0.3559, 0.3001, 0.0891], ["H", "2i", 0.4296, 0.4334, 0.8556], ["H", "2i", 0.4394, 0.4189, 0.4128], ["H", "2i", 0.4523, 0.8466, 0.2728], ["O", "2i", 0.0696, 0.2793, 0.4856], ["O", "2i", 0.1882, 0.4476, 0.643]], "relaxed_in": "r²SCAN+rVV10", "starting_structure": "a measured one from the Crystallography Open Database"}, "ground_state": {"method": "r²SCAN+rVV10", "program": "dft", "energy_above_hull_meV_per_atom": 245, "band_gap_eV": 4.12, "magnetic_order": "none"}, "notes_on_the_results": {"notes": ["With 2% less and more volume (steps of 0.02 in ln V), and the shape and atoms relaxed, the pressure changes by +0.26 and −0.21 GPa, which is a bulk modulus of 11.6 GPa. Each 1% of volume changes a by 0.50%, b by 0.42% and c by 0.07%, and the angles too.", "The r²SCAN+rVV10 gap changes by −37 meV when squeezed and by +33 meV when stretched, so dE/d ln V is 1.75 eV and dE/dP is −150.6 meV per GPa.", "The least direct gap changes by −35 meV when squeezed and by +32 meV when stretched, so its dE/d ln V is 1.68 eV and its dE/dP is −144.7 meV per GPa."]}, "run_times": {"this_property": ["r²SCAN+rVV10 relaxation in a fixed cell, 11 runs (50 atoms, 84 k-points): from 18 s (1 step) to 1.8 min (7 steps) on 16 vCPUs, summing to 11 min.", "r²SCAN+rVV10 single point with band energies, 3 runs (50 atoms, 24 k-points): from 10 s (bands at 44 k-points) to 15 s (bands at 39 k-points) on 16 vCPUs, summing to 39 s.", "Together these used 3.2 vCPU-hours."]}}